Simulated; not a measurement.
{"formula": "La2Co2Zn3", "space_group": "C2/m", "property": "relaxed structure and formation energy", "method": {"name": "r²SCAN", "program": "dft", "known_error": "On magnetic metals in our tests, it missed measured formation enthalpies by 0.08 eV per atom and volumes by 2% on average. Its competing phases and elements may have used any of our builds. Put on one zero, their energies agreed within 0.13 meV per atom in nine of ten, but about one magnetic run in fifty ended in another state."}, "notes": ["A learned potential took the relaxation's first steps, and DFT finished it. No distortion of lower symmetry was looked for, except any that an order of spins or orbitals brings, so the crystal may be unstable against one.", "The hull is built from a list of measured and predicted phases of these elements, in the same method. Most of those were relaxed by a learned potential and then loosely by DFT, which in a few left the potential's cell as it was.", "In our tests the cohesive energies of 22 transition metals missed by 0.4 eV per atom on average, and a compound carries its elements' errors in proportion.", "The states at the Fermi level are averaged over about 0.1 eV.", "A label such as Zn1 counts that element's sites, in the structure's order.", "The formation energy is relative to double hcp La, ferromagnetic fcc Co (lower in r²SCAN than its usual form) and hcp Zn.", "Our list of phases has no other structure of this formula, so none was compared.", "r²SCAN puts the magnetic metals Cr, Fe and Co too low in energy beside many of their compounds, so one that has been made can seem unstable, most of all where that element is among its competing phases. In our tests, the formation energies of CoSb, Co₂P, Zr₂Co, HfCo₂, FeGe, FeSi and Cr₃Si lay about 0.1 to 0.2 eV per atom above measured ones, but those of Pt's alloys with Cr or Fe (CrPt₃, FePt, FePt₃ and Fe₃Pt) lay about as far below.", "r²SCAN can give a metal moments that are too large, or that the real one lacks, and can choose the wrong order."], "structure": {"cell": {"a": 9.904, "b": 4.511, "c": 6.475, "beta": 111.96}, "sites": [["La", "4i", 0.3789, 0, 0.6452], ["Co", "4i", 0.0783, 0, 0.6843], ["Zn", "2a", 0, 0, 0], ["Zn", "4i", 0.2789, 0, 0.1024]], "relaxed_in": "r²SCAN", "before_relaxation": {"source": "a calculated one from the Alexandria database", "space_group": "C2/m", "cell": {"a": 9.697, "b": 4.423, "c": 6.535, "beta": 106.72}, "sites": [["La", "4i", 0.3753, 0, 0.6523], ["Co", "4i", 0.0777, 0, 0.6728], ["Zn", "2a", 0, 0, 0], ["Zn", "4i", 0.2925, 0, 0.1174]]}}, "values": {"formation_energy_eV_per_atom": -0.123, "energy_above_hull_meV_per_atom": 150, "cohesive_energy_eV_per_atom": 3.23, "band_gap_eV": 0.0, "states_at_fermi_level_per_eV_per_atom": 0.57, "unenhanced_sommerfeld_coefficient_mJ_per_K2_per_mol_of_atoms": 1.34, "density_g_per_cm3": 7.33, "volume_Å3_per_atom": 19.16, "magnetic_order": "antiferromagnetic", "kind_of_order_is_decided_in_this_method": true, "net_moment_μB_per_formula_unit": 0.0, "dimensions_of_bonding": 3, "is_polar": false, "nearest_neighbours_Å": {"Co–Co": 2.31, "Co–Zn": 2.44, "Zn–Zn": 2.57, "La–Co": 2.95}, "neighbours": {"La": "5 Co (2 at 2.95, 1 at 3.08 and 2 at 3.24 Å), 7 Zn at 3.12 to 3.48 Å and 3 La (2 at 3.40 and 1 at 3.56 Å)", "Co": "1 Co at 2.31 Å, 4 Zn (1 at 2.44, 1 at 2.69 and 2 at 2.74 Å) and 5 La (2 at 2.95, 1 at 3.08 and 2 at 3.24 Å)", "Zn1": "2 Co at 2.44 Å, 2 Zn at 2.59 Å and 4 La at 3.12 Å", "Zn2": "3 Zn (2 at 2.57 and 1 at 2.59 Å), 3 Co (1 at 2.69 and 2 at 2.74 Å) and 5 La at 3.16 to 3.48 Å [2 more Zn at 3.38 Å]"}, "lowest_mixture_of_other_formulas": [{"formula": "LaCo2Zn", "space_group": "Pmma", "share_of_atoms": 0.571, "formation_energy_eV_per_atom": -0.177, "structure_is_from": "Alexandria"}, {"formula": "LaZn2", "space_group": "Imma", "share_of_atoms": 0.429, "formation_energy_eV_per_atom": -0.4, "structure_is_from": "the Materials Project"}], "energy_above_that_mixture_meV_per_atom": 150}, "run_times": {"relaxation_and_ground_state": ["The learned potential PET-OMat, first guess at the structure, which DFT may not use (7 atoms): 10 s on 4 vCPUs (AMD EPYC).", "r²SCAN single point, 6 runs (7 atoms): from 10 s (72 k-points, spin-polarised) to 46 s (240 k-points, spin-polarised, light settings) on 4 vCPUs (AMD EPYC), summing to 2.4 min.", "r²SCAN single point, 13 runs (spin-polarised): from 10 s (14 atoms, 144 k-points, light settings) to 36 s (14 atoms, 384 k-points) on 16 vCPUs (AMD EPYC), summing to 3.6 min.", "r²SCAN relaxation, 2 runs (spin-polarised): 26 s (7 atoms, 288 k-points, 8 steps) and 30 s (14 atoms, 144 k-points, 6 steps) on 16 vCPUs (AMD EPYC).", "r²SCAN single point with band energies (14 atoms, 384 k-points, bands at 236 k-points, spin-polarised): 88 s on 16 vCPUs (AMD EPYC).", "Together these used 1.8 vCPU-hours."]}}